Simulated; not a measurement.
{"film": "amorphous In–Ga–Zn oxide (In:Ga:Zn = 1:4:1)", "defect": "one added H", "method": "Plane-wave PAW DFT in VASP 6.6.1, with the potentials In_d, Ga_d_GW, Zn, O and H, at 450 eV, in a periodic amorphous cell of about 72 metal atoms, made self-consistent at the one k-point (¼, ¼, ¼). Each run begins with a rough one in PBEsol, which in a charged cell gives a BRMIX warning, as it starts from neutral atoms. Every run is a single point at a structure that r²SCAN relaxed in our DFT code, in a cell that a learned potential had quenched. A defect's structure is a minimum from a search about one site. It needn't be the lowest there, nor its charge the stable one. The cell has one defect for about 100 O, and a uniform background cancels any charge. Its O are matched to the perfect film's by the least movement, which also names any vacant site, and a distance from the defect is from the nearest of that site and its H. r²SCAN and LAK are meta-GGAs, and HSE06 is a screened hybrid. A quadrupole coupling, as NMR sees it, is C_Q = eQV_zz/h, where V_zz is the largest principal value in size of the electric field gradient at the nucleus, with the atoms at rest and no spin. η is that tensor's asymmetry, from 0 to 1, and near 1 the sign of C_Q means little. Q is 2.85783 for ²H, −25.58 for ¹⁷O, 772 for ¹¹⁵In, 107 for ⁷¹Ga and 122 for ⁶⁷Zn, in mb (Pyykkö, Mol. Phys. 116, 1328, 2018), the last good to 8%. The cores are frozen, so their polarisation is left out. The atoms described are any H, any hydroxyl's O, the nearest metal to any H on metal and, where electrons are trapped, the nearby metal or pair of metals whose spheres gain most s electrons in r²SCAN. Beside an H, those must also match the metals that hold the electrons in our DFT code. If that leaves no O or no metal, the most changed one is added, which is that within 4 Å whose 1s level the defect moves most, up or down. In, Ga and Zn count as bonded to O within 2.65, 2.35 and 2.5 Å, and to H within 2.45, 2.2 and 2.25, and H to O within 1.3.", "film's_making": "The film is modelled by 8 cubic, periodic and stoichiometric cells of 174 atoms, with no surface and no hydrogen of their own. A learned potential cooled each from a melt, at 10 K/ps from 1,900 to 700 K, at no pressure. r²SCAN relaxed the cells to zero pressure, though a cube keeps a shear stress of about 1 GPa, and aged them: it put a vacancy (neutral, and +2) or a proton at each O, or a hydride beside each metal atom, relaxed, undid that and relaxed again, and kept any form that was over 0.04 eV lower with no O–O or metal–metal bond. A wider search can still find lower ones. A sputtered or ALD film isn't made so, and its structure may differ.", "known_errors": "Against PySCF's r²SCAN with all electrons in 11 small molecules, the gradients at In, Ga and Zn were on average 10 to 12% too small with the usual potentials, and 2 to 4% with semicore ones, which free the next s and p shells. With either they were about 4% too small at O, and 3% too large at H. In four cells of amorphous InGaZnO₄, semicore potentials raised In's by 10%, Ga's by 9% and Zn's by 4%. No value here is corrected for that. In five defects' cells with the usual potentials, a cutoff of 600 eV or four k-points moved an element's in r²SCAN by under 1% on average. No larger cell was tried, and no second code has repeated a film.", "lab_check": "Against seven measured couplings of Zn, Ga and O in crystalline oxides and hydroxides, r²SCAN's median miss was 20%, which misses our bar of 15%, LAK's 20% and HSE06's 18%. r²SCAN's were 20 to 26% too small at three Ga, 43% at the one Zn, and up to 17% too large at three O. With semicore potentials, which we tried afterwards, its median miss was 18%. We found none at In or H, or in a film.", "series": "Quadrupole couplings: added H atoms in amorphous In–Ga–Zn oxide (In:Ga:Zn = 1:4:1)", "cell": {"name": "cell 3, site 129", "atoms_with_no_defect": "In12 Ga48 Zn12 O102", "side_Å": 12.95, "film's_density_g/cm³": 5.53}, "charge": "−1", "hydrogen_is": "a hydroxyl", "atoms_within_4_Å_of_the_defect_or_described_below,_by_their_numbers_in_this_cell,_xyz_in_Å": "H 174: 0.00 0.00 0.00; O 86: -0.12 0.99 0.08; O 88: 0.17 -1.61 -0.43; Ga 59: 0.53 1.51 -1.61; Ga 43: -1.92 1.20 0.63; O 110: -2.49 -0.55 0.26; O 129: 2.13 0.11 -1.42; Ga 29: 1.02 -2.00 1.34; Ga 20: -1.65 -2.11 -0.23; O 116: -0.02 0.23 -2.79; Ga 16: 1.03 -1.41 -2.20; O 157: 2.54 -0.96 1.39; Ga 36: 3.20 0.15 0.06; O 158: -1.81 1.83 2.35; O 149: -0.98 2.67 -2.06; O 123: 3.21 1.65 1.23; O 128: -1.36 -3.51 0.94; O 154: -3.33 2.02 -0.28; O 160: -2.94 0.30 -2.56; In 10: -0.99 -2.41 2.95; O 156: 1.55 2.94 -2.11", "about_this_form": ["Its H is bonded as at charge +1, and metals nearby trap the two further electrons. Except in Ga-rich films with no In, such forms nearly always lie over their site's form at +1 in HSE06, even with the Fermi level at the conduction edge.", "The film doesn't go back once this defect is undone, so its changes include a lasting rearrangement."], "nuclei": [{"nucleus": "²H of atom 174", "is": "a hydroxyl's H", "neighbours_(and_how_many_O_each_metal_has)": "nearest O at 1.002 and 1.67 Å; its O has Ga at 1.89 Å (5 O), Ga at 1.90 Å (4 O)", "C_Q_MHz": {"r²SCAN": 0.186, "LAK": 0.184, "HSE06": 0.187}, "η": {"r²SCAN": 0.12, "LAK": 0.13, "HSE06": 0.12}}, {"nucleus": "¹⁷O of atom 86", "is": "a hydroxyl's O", "neighbours_(and_how_many_O_each_metal_has)": "Ga at 1.89 Å (5 O), Ga at 1.90 Å (4 O); H at 1.002 Å", "from_the_defect_Å": 1.0, "in_the_perfect_film": "Ga at 1.87 Å (5 O), Ga at 1.89 Å (4 O), Ga at 1.99 Å (5 O)", "moved_from_there_Å": 0.5, "in_the_perfect_film_in_r²SCAN": {"C_Q_MHz": 6.14, "η": 0.27}, "C_Q_MHz": {"r²SCAN": 5.77, "LAK": 5.66, "HSE06": 5.91}, "η": {"r²SCAN": 0.46, "LAK": 0.58, "HSE06": 0.43}}, {"nucleus": "⁷¹Ga of atom 29", "is": "a metal with a share of the trapped electrons", "neighbours": "O at 1.85, 1.90 and 2.00 Å; nearest metal In at 2.61 Å", "from_the_defect_Å": 2.61, "in_the_perfect_film": "O at 1.83, 1.83, 1.86 and 1.88 Å; nearest metal Ga at 2.81 Å", "moved_from_there_Å": 0.47, "s_electrons_gained_in_r²SCAN": 0.11, "in_the_perfect_film_in_r²SCAN": {"C_Q_MHz": 26.8, "η": 0.17}, "C_Q_MHz": {"r²SCAN": 19.6, "LAK": 20.4, "HSE06": 20.2}, "η": {"r²SCAN": 0.66, "LAK": 0.75, "HSE06": 0.71}}, {"nucleus": "¹¹⁵In of atom 10", "is": "a metal with a share of the trapped electrons", "neighbours": "O at 2.07, 2.19, 2.24 and 2.32 Å; nearest metal Ga at 2.61 Å", "from_the_defect_Å": 3.93, "in_the_perfect_film": "O at 1.99, 2.05, 2.09, 2.14 and 2.55 Å; nearest metal Ga at 3.13 Å", "moved_from_there_Å": 0.75, "s_electrons_gained_in_r²SCAN": 0.08, "in_the_perfect_film_in_r²SCAN": {"C_Q_MHz": -343, "η": 0.55}, "C_Q_MHz": {"r²SCAN": 219, "LAK": 225, "HSE06": 236}, "η": {"r²SCAN": 0.81, "LAK": 0.88, "HSE06": 0.86}}], "other_atoms_within_4_Å": {"columns": "the atom (and its neighbours), its distance from the defect in Å, C_Q in MHz in the perfect film in r²SCAN, the same here in r²SCAN, LAK and HSE06, and η here in r²SCAN", "rows": ["O 88 (Ga3) 1.67 5.15 4.13 3.91 4.26 0.22", "Ga 59 (5 O) 2.27 16.5 -17.6 -17.8 -18.4 0.66", "Ga 43 (4 O) 2.35 17.0 22.1 21.9 22.7 0.26", "O 110 (Ga2Zn2) 2.56 -4.33 -5.06 -4.88 -5.22 0.48", "O 129 (InGa3) 2.57 -3.64 -3.64 -3.49 -3.74 0.77", "Ga 20 (4 O) 2.69 19.9 18.6 18.5 19.0 0.43", "O 116 (Ga3) 2.80 -3.34 3.11 2.97 3.19 0.62", "Ga 16 (6 O) 2.81 10.9 4.6 4.7 4.8 0.74", "O 157 (InGa2) 3.06 5.87 4.65 4.30 4.86 0.43", "Ga 36 (4 O) 3.20 21.2 20.4 20.4 21.1 0.75", "O 158 (InGa2) 3.48 6.34 6.73 6.35 6.95 0.17", "O 149 (Ga3) 3.51 3.63 3.53 3.28 3.64 0.54", "O 123 (InGa2Zn) 3.81 2.52 3.18 3.09 3.20 0.55", "O 128 (InGa2) 3.88 5.16 4.87 4.62 5.00 0.82", "O 154 (Ga2Zn) 3.90 5.87 5.65 5.27 5.83 0.71", "O 160 (Ga2Zn) 3.91 5.36 5.59 5.30 5.72 0.25", "O 156 (Ga3) 3.94 4.95 5.57 5.26 5.74 0.13"]}, "run_times": ["r²SCAN ground state, with core levels and field gradients, in VASP, 2 runs (174 to 175 atoms): 627 to 761 s each on 16 vCPUs (AMD EPYC, Intel Xeon).", "LAK ground state, with core levels and field gradients, in VASP (175 atoms): 901 s on 16 vCPUs (Intel Xeon).", "HSE06 ground state, with core levels and field gradients, in VASP (175 atoms): 3,050 s on 16 vCPUs (Intel Xeon)."]}